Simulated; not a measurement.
{"formula": "YB3O6", "space_group": "Ibam", "property": "effective masses", "method": {"name": "r²SCAN without spin–orbit coupling or phonons, as the bare bands' conductivity masses, averaged over each edge's carriers at 300 K", "program": "The DFT code and BoltzTraP2 26.3.1", "known_error": "In our tests against HSE06 with spin–orbit coupling, r²SCAN's mean masses were 8% off for the electrons of 12 semiconductors and 13% off for the holes of nine, which were mostly too light."}, "notes": ["A carrier's mass is the harmonic mean over directions.", "The distance to the next band is the least at one k-point, among the states within 0.1 eV of the edge.", "Coordinates of k are in the reciprocal axes of the conventional cell.", "The remaining notes are on the crystal's structure and ground state.", "The gap in r²SCAN is typically 20 to 30% too narrow, by our tests."], "structure": {"cell": {"a": 6.063, "b": 8.327, "c": 7.759}, "sites": [["Y", "4a", 0, 0, 0.25], ["B", "4b", 0.5, 0, 0.25], ["B", "8j", 0.1199, 0.3142, 0], ["O", "8j", 0.0664, 0.1588, 0], ["O", "16k", 0.1529, 0.3997, 0.1519]], "relaxed_in": "r²SCAN", "starting_structure": "a calculated one from the Alexandria database"}, "values": {"electron_mass_mₑ": 1.1, "electron_masses_by_direction_mₑ": {"along c": 0.81, "along a": 1.4, "along b": 1.4}, "electron_density_of_states_mass_mₑ": 1.1, "effective_density_of_conduction_states_at_300_K_per_cm3": 2.8e+19, "conduction_bottom_at": "Γ", "distance_to_the_next_conduction_band_eV": 0.51, "hole_mass_mₑ": 2.5, "hole_masses_by_direction_mₑ": {"along c": 1.1, "along a": 5.8, "along b": 6.6}, "hole_density_of_states_mass_mₑ": 4.2, "effective_density_of_valence_states_at_300_K_per_cm3": 2.2e+20, "valence_top_at": "near k = (0, 0.83, 0)", "distance_to_the_next_valence_band_eV": 0.24}, "ground_state": {"method": "r²SCAN", "program": "dft", "energy_above_hull_meV_per_atom": 0, "magnetic_order": "none"}, "run_times": {"this_property": ["r²SCAN single point with band energies, 5 runs (20 atoms, 45 k-points): from 8 s (bands at 54 k-points) to 24 s (bands at 320 k-points) on 16 vCPUs (AMD EPYC), summing to 69 s.", "r²SCAN single point with band energies (20 atoms, 45 k-points, bands at 1 k-point): 14 s on 4 vCPUs (AMD EPYC).", "BoltzTraP2, band interpolation and Boltzmann transport (20 atoms, 4 bands, 413 irreducible k-points): 5 s on 4 vCPUs (Intel Xeon).", "Together these used 20 vCPU-minutes."]}}